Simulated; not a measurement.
{"material": "amorphous SiO₂/largely crystalline HfO₂ with an oxide layer of 50% Mo and 50% Ta", "family": "dipole layers between amorphous silica and largely crystalline hafnia", "design": {"dopant": "Mo", "codopant": "Ta", "share": 50}, "added_cations_1e14_per_cm2": {"Mo": 3.63, "Ta": 3.63}, "method": "Learned potentials made this structure. NEP89 quenched the two films, and PET-MAD relaxed them, and then, with every mass set to 25 u, melted the middle of the stack at 5000 K, held it at 3200 K for 4.5 ps, cooled it to 1400 K in 9 ps and then to 100 K, and relaxed it. r²SCAN at 500 eV (PAW, Γ point, dipole correction) then relaxed it for up to 12 steps, towards 0.12 eV/Å. Atoms tagged 0 stayed where the potentials put them, and those tagged 2 moved as one body. The undoped stacks' and crystalline oxides' values were calculated beforehand in the DFT code, with the same PAW files. A threshold shift is the vacuum step of a blank, which is the same stack with a layer of HfO₂, less this stack's.", "check_against_measurements": "This method missed its check: for six elements, differences between mean shifts were 0.32 V off, where 0.25 was allowed and predicting no change gives 0.44. That supports a large change's direction, and not its size. The other quantities are unchecked. No measured shift was compared for Mo.", "limits": "There is no silicon channel, gate metal or fixed charge, and the layer was put at the interface by hand. The potentials have no explicit long-range electrostatics. PET-MAD's energies favour large dipoles more than r²SCAN's do, so it probably exaggerates differences between layers. The slab's free faces can set its gap. The melt's height is fixed by an assumed volume for each oxide, which the added thickness mostly repeats.", "note": "This is one small glass. Its step scatters from glass to glass by 0.6 to 1.2 V, depending on the layer, so only the mean of many is a prediction. A state's shares are as the DFT code divides it among the atoms, and another division would give other shares.", "zero_of_the_shifts": "The blank only adds HfO₂ to HfO₂, which should shift nothing, yet its vacuum step lies 0.26 ± 0.05 V from that of the stack with no layer, for an unknown cause. So the zero of these shifts is unsure by about that much, and those from the blank were mostly more negative than the measured ones.", "threshold_shift_of_all_cells_V": {"mean": -0.344, "standard_error": 0.074, "cells": 125, "mean_from_the_stack_with_no_layer": -0.078}, "r2SCAN": {"vacuum_step_hafnia_less_silica_eV": -1.901, "slab_gap_eV": 2.536, "highest_filled_state_shares": {"O": 0.94, "Si": 0.0, "Hf": 0.03, "Ta": 0.01, "Mo": 0.0}, "lowest_empty_state_shares": {"O": 0.37, "Si": 0.0, "Hf": 0.06, "Ta": 0.01, "Mo": 0.57}, "threshold_shift_V": 0.606, "largest_force_left_eV_per_angstrom": 0.638, "dopants": {"Mo": {"effective_coordination_number": 4.08, "oxygen_bond_angstrom": 1.788, "share_of_its_oxygens_on_Si": 0.17, "share_of_its_oxygens_on_Hf": 0.5}, "Ta": {"effective_coordination_number": 5.02, "oxygen_bond_angstrom": 1.93, "share_of_its_oxygens_on_Si": 0.15, "share_of_its_oxygens_on_Hf": 0.6}}, "Si_O_Si_bridges": 45, "oxygens_on_one_Si": 6, "O_O_bonds": 0}, "structure_from_the_learned_potentials": {"cell_angstrom": [10.5, 10.5, 30.0], "elements": "O O Si O O O O Si O O O Si O O O Si O Si Si O O O O O O O Si O Si Si O O O Si O O Si O Si O Si O O O O Si O O Si O Si O O O O Si O O Si O O Si Si O O Si Si O Si Si O O O O Hf O O O O O O O O O Hf Hf O Hf Hf O O Hf O Hf O O O Hf O Hf Hf O O O O O O Hf Hf O O O Hf Hf O O Hf O Hf O O Hf O O O Hf O O O O Hf Hf O Hf O O O Hf O O O O Hf Hf O Ta O O O O Mo Mo O O Mo O O Mo O Ta O O O O O O O O O O Ta O O Ta", "tags": "100010011000011001001011001001101010111110011001111100111000010011110011221211122212221211122112112121212221221112121211222212211112221121112121111111111111111111111111111111", "positions_angstrom": [[6.387, 9.043, 9.755], [10.329, 9.98, 5.32], [3.38, 1.358, 6.023], [6.757, 5.049, 8.217], [0.945, 9.321, 9.657], [6.169, 8.656, 5.52], [4.841, 9.188, 7.702], [3.728, 6.624, 11.189], [4.887, 3.886, 12.971], [3.032, 5.545, 5.095], [8.821, 7.913, 5.396], [7.364, 7.682, 6.064], [7.902, 3.769, 6.248], [8.592, 7.437, 10.02], [3.27, 2.042, 10.211], [0.332, 0.782, 6.139], [10.494, 8.426, 7.428], [4.276, 2.072, 8.974], [10.331, 9.633, 8.518], [9.469, 2.91, 8.244], [9.172, 4.138, 10.499], [4.723, 3.605, 8.844], [4.651, 6.066, 9.901], [5.471, 0.963, 9.165], [10.488, 4.592, 6.54], [1.016, 7.548, 5.13], [10.296, 3.442, 9.564], [3.54, 8.05, 5.758], [9.413, 3.357, 6.684], [8.561, 2.182, 13.35], [9.582, 4.976, 14.972], [0.295, 0.471, 7.742], [0.662, 2.348, 10.436], [10.304, 8.426, 5.798], [7.071, 2.377, 12.698], [1.853, 0.997, 5.703], [2.285, 9.392, 10.568], [5.489, 9.795, 12.861], [3.256, 4.164, 12.985], [7.522, 4.86, 12.682], [2.033, 1.853, 11.214], [9.912, 2.078, 5.816], [6.963, 6.157, 5.76], [6.261, 4.085, 10.711], [0.852, 4.579, 9.016], [3.625, 4.202, 5.861], [1.872, 6.428, 7.261], [4.817, 7.227, 12.25], [7.774, 8.497, 9.097], [3.714, 9.73, 9.898], [5.622, 4.795, 9.416], [1.98, 0.221, 11.541], [3.558, 1.579, 7.63], [3.666, 2.724, 5.172], [9.597, 3.343, 12.854], [5.118, 9.868, 9.138], [2.402, 2.833, 12.492], [4.324, 0.111, 5.556], [2.386, 6.914, 5.777], [5.187, 4.408, 6.229], [7.48, 7.823, 7.663], [8.95, 7.469, 11.607], [4.714, 9.126, 6.101], [2.556, 3.998, 7.085], [9.754, 8.742, 12.152], [9.025, 4.63, 12.042], [6.346, 3.787, 12.294], [2.999, 5.345, 11.872], [6.7, 4.818, 6.606], [1.29, 4.928, 7.496], [9.687, 6.104, 12.082], [8.796, 9.764, 8.982], [6.364, 5.71, 24.84], [1.114, 8.464, 23.08], [6.284, 6.625, 16.404], [1.105, 5.736, 22.889], [1.147, 9.891, 19.05], [2.776, 3.848, 17.433], [5.941, 7.861, 17.815], [4.617, 8.466, 23.068], [4.616, 0.491, 22.883], [6.364, 0.46, 24.836], [6.319, 7.096, 20.892], [2.861, 5.712, 24.834], [9.866, 9.584, 23.378], [8.112, 1.747, 24.473], [3.822, 7.011, 19.818], [8.112, 6.996, 24.47], [1.246, 0.607, 20.759], [9.827, 7.044, 21.162], [2.809, 4.74, 21.162], [4.614, 1.749, 24.467], [4.612, 3.215, 23.078], [4.503, 0.497, 20.715], [6.475, 4.543, 21.305], [9.863, 8.149, 24.905], [8.334, 6.74, 16.488], [8.049, 0.839, 20.778], [6.361, 8.151, 24.892], [4.76, 5.702, 20.837], [4.613, 7.001, 24.462], [6.382, 9.949, 21.265], [6.361, 2.901, 24.902], [9.998, 1.787, 20.862], [1.109, 3.212, 23.077], [9.86, 5.707, 24.84], [8.119, 8.461, 23.08], [0.251, 0.224, 17.254], [9.859, 4.331, 23.37], [9.86, 2.899, 24.898], [2.9, 7.127, 17.151], [4.719, 5.444, 16.51], [9.946, 8.486, 19.678], [2.86, 4.332, 23.37], [9.985, 9.806, 21.232], [2.867, 8.15, 24.891], [2.925, 8.322, 18.68], [9.867, 0.458, 24.849], [2.786, 3.317, 19.447], [8.278, 7.398, 19.293], [2.861, 2.9, 24.897], [2.866, 9.583, 23.366], [8.119, 0.485, 22.892], [4.614, 5.736, 22.885], [10.015, 10.416, 15.456], [1.112, 1.747, 24.469], [2.868, 0.459, 24.834], [9.556, 1.511, 18.025], [10.272, 8.572, 17.461], [4.703, 4.133, 19.459], [8.063, 5.934, 20.737], [6.363, 4.332, 23.372], [8.11, 3.208, 23.078], [1.11, 6.998, 24.469], [2.939, 1.888, 20.958], [7.014, 4.649, 15.824], [8.111, 5.735, 22.888], [0.92, 5.802, 20.779], [7.269, 4.964, 18.971], [2.81, 9.815, 21.257], [1.109, 0.489, 22.888], [0.988, 4.395, 19.31], [6.37, 9.584, 23.367], [6.536, 8.607, 19.532], [1.232, 1.968, 19.109], [10.119, 7.116, 16.233], [2.604, 7.82, 11.02], [4.492, 1.469, 15.7], [8.15, 9.941, 19.363], [8.15, 2.712, 19.807], [6.441, 3.37, 19.189], [3.427, 1.041, 16.934], [5.574, 7.628, 14.827], [1.709, 1.369, 16.452], [8.606, 3.97, 15.936], [10.359, 7.941, 14.614], [6.449, 2.704, 17.65], [6.042, 8.253, 13.203], [3.928, 1.616, 18.62], [9.369, 9.552, 13.906], [8.506, 2.383, 15.001], [7.669, 9.064, 14.258], [0.906, 5.812, 16.518], [2.839, 4.692, 14.475], [9.723, 4.53, 21.014], [4.643, 9.534, 19.364], [9.123, 0.738, 13.007], [3.324, 9.789, 17.086], [6.101, 1.813, 20.408], [1.216, 7.358, 19.54], [2.86, 5.328, 16.338], [9.351, 3.987, 17.595], [7.434, 7.549, 12.228], [10.05, 2.98, 19.255]]}, "structure_after_r2SCAN": {"cell_angstrom": [10.5, 10.5, 30.0], "elements": "O O Si O O O O Si O O O Si O O O Si O Si Si O O O O O O O Si O Si Si O O O Si O O Si O Si O Si O O O O Si O O Si O Si O O O O Si O O Si O O Si Si O O Si Si O Si Si O O O O Hf O O O O O O O O O Hf Hf O Hf Hf O O Hf O Hf O O O Hf O Hf Hf O O O O O O Hf Hf O O O Hf Hf O O Hf O Hf O O Hf O O O Hf O O O O Hf Hf O Hf O O O Hf O O O O Hf Hf O Ta O O O O Mo Mo O O Mo O O Mo O Ta O O O O O O O O O O Ta O O Ta", "tags": "100010011000011001001011001001101010111110011001111100111000010011110011221211122212221211122112112121212221221112121211222212211112221121112121111111111111111111111111111111", "positions_angstrom": [[6.392, 9.035, 9.756], [10.329, 9.98, 5.32], [3.38, 1.358, 6.023], [6.757, 5.049, 8.217], [0.968, 9.266, 9.626], [6.169, 8.656, 5.52], [4.841, 9.188, 7.702], [3.794, 6.581, 11.27], [4.901, 3.696, 12.896], [3.032, 5.545, 5.095], [8.821, 7.913, 5.396], [7.364, 7.682, 6.064], [7.902, 3.769, 6.248], [8.558, 7.393, 10.016], [3.255, 1.981, 10.163], [0.332, 0.782, 6.139], [10.494, 8.426, 7.428], [4.29, 2.064, 8.962], [10.331, 9.633, 8.518], [9.469, 2.91, 8.244], [9.203, 4.107, 10.527], [4.723, 3.605, 8.844], [4.743, 6.033, 9.995], [5.483, 0.954, 9.156], [10.488, 4.592, 6.54], [1.016, 7.548, 5.13], [10.306, 3.419, 9.559], [3.54, 8.05, 5.758], [9.413, 3.357, 6.684], [8.668, 2.164, 13.326], [9.587, 4.824, 15.254], [0.295, 0.471, 7.742], [0.645, 2.278, 10.388], [10.304, 8.426, 5.798], [7.19, 2.304, 12.648], [1.853, 0.997, 5.703], [2.303, 9.319, 10.548], [5.494, 9.839, 12.821], [3.268, 4.002, 12.934], [7.487, 4.811, 12.672], [2.016, 1.764, 11.151], [9.912, 2.078, 5.816], [6.963, 6.157, 5.76], [6.333, 3.964, 10.665], [0.859, 4.56, 9.016], [3.625, 4.202, 5.861], [1.872, 6.428, 7.261], [4.83, 7.214, 12.371], [7.773, 8.483, 9.099], [3.731, 9.695, 9.901], [5.661, 4.76, 9.434], [1.97, 0.144, 11.515], [3.558, 1.579, 7.63], [3.666, 2.724, 5.172], [9.63, 3.418, 12.935], [5.127, 9.859, 9.138], [2.385, 2.721, 12.417], [4.324, 0.111, 5.556], [2.386, 6.914, 5.777], [5.187, 4.408, 6.229], [7.48, 7.823, 7.663], [8.922, 7.464, 11.598], [4.714, 9.126, 6.101], [2.556, 3.998, 7.085], [9.778, 8.729, 12.085], [9.009, 4.629, 12.048], [6.376, 3.675, 12.251], [3.07, 5.282, 11.917], [6.7, 4.818, 6.606], [1.29, 4.928, 7.496], [9.649, 6.105, 12.109], [8.803, 9.745, 9.004], [6.57, 5.096, 24.836], [1.32, 7.85, 23.076], [6.321, 6.421, 16.226], [1.312, 5.122, 22.885], [1.302, 9.304, 19.115], [3.048, 3.483, 17.384], [5.971, 7.032, 18.001], [4.824, 7.852, 23.064], [4.823, -0.123, 22.879], [6.571, -0.154, 24.832], [6.476, 6.492, 20.853], [3.068, 5.098, 24.83], [10.073, 8.97, 23.374], [8.319, 1.133, 24.469], [3.64, 6.501, 20.346], [8.319, 6.382, 24.466], [1.485, 0.042, 20.757], [10.039, 6.48, 21.148], [3.03, 4.04, 21.159], [4.82, 1.135, 24.463], [4.819, 2.601, 23.074], [4.737, -0.098, 20.736], [6.648, 3.948, 21.316], [10.07, 7.535, 24.901], [8.291, 6.815, 16.09], [8.313, 0.202, 20.784], [6.568, 7.537, 24.888], [4.898, 5.139, 20.849], [4.82, 6.387, 24.458], [6.62, 9.328, 21.258], [6.568, 2.287, 24.898], [10.283, 1.214, 20.893], [1.316, 2.598, 23.073], [10.067, 5.093, 24.836], [8.326, 7.847, 23.076], [0.56, -0.22, 17.237], [10.065, 3.717, 23.366], [10.067, 2.285, 24.894], [3.257, 6.393, 17.552], [4.811, 5.25, 15.753], [10.1, 7.928, 19.63], [3.067, 3.718, 23.366], [10.11, 9.238, 21.219], [3.074, 7.536, 24.887], [3.046, 7.745, 18.909], [10.074, -0.156, 24.845], [3.03, 2.75, 19.334], [8.461, 6.802, 19.269], [3.068, 2.286, 24.893], [3.073, 8.969, 23.362], [8.326, -0.129, 22.888], [4.821, 5.122, 22.881], [10.272, 10.23, 15.439], [1.318, 1.133, 24.465], [3.075, -0.155, 24.83], [9.782, 0.992, 18.017], [10.393, 8.21, 17.357], [4.934, 3.624, 19.398], [8.285, 5.356, 20.763], [6.57, 3.718, 23.368], [8.317, 2.594, 23.074], [1.317, 6.384, 24.465], [3.184, 1.272, 20.872], [7.194, 4.434, 16.378], [8.318, 5.121, 22.884], [1.179, 5.258, 20.754], [7.612, 4.31, 19.073], [3.014, 9.213, 21.243], [1.316, -0.125, 22.884], [1.229, 3.796, 19.329], [6.577, 8.97, 23.363], [6.743, 8.008, 19.53], [1.473, 1.37, 19.028], [10.169, 6.886, 15.973], [2.659, 7.764, 11.033], [4.928, 0.417, 15.727], [8.333, 9.371, 19.311], [8.4, 2.073, 19.874], [6.679, 2.793, 19.286], [3.728, 0.284, 16.916], [5.658, 7.858, 14.928], [2.108, 0.87, 16.393], [8.716, 3.645, 16.15], [10.444, 7.842, 14.464], [6.768, 2.119, 17.738], [6.064, 8.325, 13.243], [4.186, 1.05, 18.517], [9.494, 9.567, 13.83], [8.523, 2.238, 14.984], [7.772, 9.225, 14.163], [1.165, 5.761, 16.224], [2.75, 4.339, 14.421], [9.96, 3.968, 21.014], [4.843, 8.928, 19.39], [9.394, 0.792, 12.976], [3.276, 9.083, 17.202], [6.312, 1.223, 20.442], [1.262, 6.742, 19.398], [3.015, 4.973, 16.288], [9.628, 3.519, 17.688], [7.438, 7.569, 12.265], [10.282, 2.397, 19.297]]}, "run_times": ["melt and quench of 2 cells with the learned potential PET-MAD, 64 runs (174 atoms): 3,138 to 5,772 s each on 4 vCPUs (AMD EPYC, Intel Xeon).", "r²SCAN relaxation, 128 runs (174 atoms): 139 to 947 s each on 16 vCPUs (AMD EPYC, Intel Xeon).", "HSE06 single point, 4 runs (174 atoms): 534 to 1,585 s each on 16 vCPUs (AMD EPYC, Intel Xeon)."]}